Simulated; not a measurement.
{"title": "H• breaking the C–C back bond of (*C)₂CF₂, on diamond(100)-(2×1), with one F on each dimer atom (after 1 F₂)", "sort": "a radical's attack on a back bond", "process": "chemical etching, by neutral molecules or atoms in a vacuum, with no ions, light or solvent", "equation": "(*C)₂CF₂ + H(g) → (*C)CHF₂ + *C•", "notation": "A star marks an atom that is bound to the rest of the solid, a dot a dangling bond, and (g) one molecule or atom in the gas.", "surface": "diamond(100)-(2×1), with one F on each dimer atom. It was made from the H-ended face, with F in place of each H. The surface had already been through (*C)₂(*CF)CF + F₂(g) → (*C)₂CF₂ + *CF₂. Each earlier step gave the lowest such product that a search found, whatever its barrier.", "molecules": ["H, hydrogen atom"], "series": [{"series": "A radical breaks one of a surface atom's bonds (the surface: diamond(100)-(2×1), with one F on each dimer atom; the site: 1; the bond: to *C (a back bond); the atom's end groups: F₂; the atom's bonds to the solid: 2; the atom that the radical attacks: the reacting one; the earlier steps: 1 × F₂)", "what_changes": "the etchant", "here": "H"}, {"series": "A radical breaks one of a surface atom's bonds (the etchant: H; the atom's end groups: F₂; the atom's bonds to the solid: 2; the atom that the radical attacks: the reacting one; the earlier steps: 1 × F₂; the kind of bond: one to the solid)", "what_changes": "the surface and its site, and where an atom has unlike bonds the one that breaks", "here": "diamond(100)-(2×1), with one F on each dimer atom; site 1; (*C)₂CF₂; bond to *C (a back bond)"}, {"series": "A radical breaks one of a surface atom's bonds (the etchant: H; the surface: diamond(100)-(2×1), with one F on each dimer atom; the site: 1; the atom's end groups at first: F; the atom that the radical attacks: the reacting one; the kind of bond: one to the solid; the earlier steps' gas: F₂)", "what_changes": "the number of earlier steps on that atom, and where an atom has unlike bonds the one that breaks", "here": "1, (*C)₂CF₂, bond to *C (a back bond)"}], "method": {"slab": "The slab was cut from the bulk crystal, with 8 atomic layers and a back of H-ended dimers. The lowest 3 layers and their H are held. For this record DFT relaxed all but the 64 held atoms of the slab's 162 (C₁₂₈H₁₆F₁₈), in a periodic cell of 10.06 by 10.06 Å at 90° (1.01 nm²) that is 22.5 Å high.", "dft": "Plane-wave PAW DFT, with a cutoff of 570 eV (around which the plane waves fade out), a 2×2 mesh of k-points shifted from Γ by 0.5 and 0.5 of a step, Gaussian smearing of 0.01 eV and a dipole correction. Each gas is one molecule in a box, at the same cutoff. Structures were converged on r²SCAN+rVV10's own forces, to 0.03 eV/Å unless a doubt says otherwise, by our optimiser, in which a learned potential only chooses the next point. Each energy is then a single point with a search for lower electronic states, magnetic ones included. The values in HSE06-D3(BJ), rev-vdW-DF2, RPBE and ωB97M-V are such single points on r²SCAN+rVV10's structures, and not those methods' own minima or saddles. RPBE has no dispersion term, so can put a state that dispersion binds, as it does a large adsorbed molecule, far too high.", "search": "Paths were searched with the potential PET-MAD (PET-MAD-S 1.6, learned from r²SCAN without spin), with D3(BJ) added. From 2 choices of reacting atoms it relaxed 80 poses with the bonds half made, tried to climb from 2 of them to saddles, and drove the bonds from 26 other starts, and found 12 paths, repeats included. One of the lowest paths was then tried in DFT. Each saddle has a negative curvature in DFT, and was followed down on both sides. A lower path, or another reaction altogether, may exist. Any barrier between the gas and the path's start wasn't searched for in DFT. Beside those counts, a second search from 22 new starts, with another learned potential, offered DFT no further path. Paths that begin after some other reaction were refused. The lowest product was also sought by a second search, from new starts. Products with no other broken bond were also sought from every side of the bond. A further try sought open lines along which to lead the etchant to the bond, but none looked promising in PET-MAD, so DFT followed none.", "clusters": "A value “on a cluster” is the slab's in ωB97M-V, plus the named method's less ωB97M-V's on C6H13F2, which is cut from each structure around the reacting atoms, with H on its 12 cut bonds. A gas is its own cluster. Those runs are the DFT code's, all-electron and scalar-relativistic, with the functionals in x2c-TZVPPall with added diffuse functions, and with no counterpoise correction. CCSD(T) is on restricted Hartree–Fock orbitals, with a frozen core and frozen natural orbitals, in x2c-TZVPPall, and MP2 adds the step to x2c-QZVPPall with diffuse functions, without extrapolating. Whatever the cluster leaves out, such as most of a molecule's binding by dispersion, stays the hybrid's. As a test of the cut, the change from r²SCAN+rVV10 to ωB97M-V in the barrier differs by 0.01 eV between cluster and slab, or 1% of that value. The lowest product has a cluster of its own, around its reacting atoms and any other changed bonds, which is cut from the surface before the step too. No test of that cut is given.", "zero_point_terms": "They are harmonic, from the vibrations of 9 atoms at and around the reacting bonds, with all the others held.", "warnings": "The optimiser's points go through the program's interface for dynamics, which can warn of a trajectory's energy whenever the search jumps to an unrelated structure. A real change of electronic state at a given structure shows against its single point, and is then listed as a doubt."}, "known_errors": ["For five abstractions of H from silanes and germane by H or Br atoms in the gas, whose measured activation energies are 0.03 to 0.22 eV, r²SCAN+rVV10 and HSE06-D3(BJ) gave no barrier, and CCSD(T) on r²SCAN+rVV10's paths was 67% too low, so all missed our mark. The highest step of one atom's removal didn't predict the measured activation energies of eight whole etches of Si and SiO₂, and missed our mark. Three of those, all by halogens or their atoms, had a stage for which no path to a stable product was found, and the other five were off by 0.8 eV on average (about 80%).", "In a random 44 steps with a whole barrier, a harder search from another seed moved that by a mean 0.04 eV (3%), and lowered no highest saddle by over 0.05 eV, but in two it found only a barrier 0.3 or 0.5 eV (5 or 48%) higher. Of eight with a partial or stray path, it lowered one by 1.05 eV (75% of those barriers' mean). Of 11 with no barrier, it gave a saddle in one. ", "Energies are electronic ones, extrapolated to no smearing, with no zero-point, thermal or entropy terms and no spin–orbit coupling. They hold for this slab and coverage, and the slab's size wasn't varied for this case.", "A surface that earlier steps prepared may not be in its lowest form. ", "An earlier step can leave the site far uphill, by up to 4 eV on diamond and SiC and about 1 eV on H-ended (110) faces of Si and Ge. The next step can relieve that strain, which may then be half or more of its reaction energy.", "A radical's barrier depends on the side from which it comes, and even a harder search can miss the best side. "], "doubts": ["Semilocal DFT spreads an unpaired electron too widely, which usually lowers a radical's barriers, and can remove them."], "reacting_bonds": {"mechanism_searched": "The radical binds to the reacting C atom, and the bond parts. An attack on the bond's other atom is another step.", "site_and_mechanism": "directly", "bonds_to_form": ["C113–H163"], "bonds_to_break": ["C113–C98"]}, "outcome": "One saddle was found on the path.", "values": [{"quantity": "barrier", "definition": "The energy of the saddle less that of the path's start.", "eV": {"r²SCAN+rVV10": 1.45, "CCSD(T) on a cluster": 1.76, "HSE06-D3(BJ)": 1.65, "rev-vdW-DF2": 1.35, "RPBE": 1.63, "ωB97M-V": 1.77}, "agreement": "The slab's 4 methods with dispersion span 0.42 eV, or 29% of r²SCAN+rVV10's value.", "zero_point_term_to_add_eV": {"r²SCAN+rVV10": 0.06}}, {"quantity": "saddle's energy from the gas", "definition": "The energy of the saddle less that of the reactants apart. It's negative where the saddle lies below the gas's level.", "eV": {"r²SCAN+rVV10": 1.4, "CCSD(T) on a cluster": 1.75, "HSE06-D3(BJ)": 1.64, "rev-vdW-DF2": 1.3, "RPBE": 1.67, "ωB97M-V": 1.78}, "agreement": "The slab's 4 methods with dispersion agree on the sign, and span 0.48 eV, or 34% of r²SCAN+rVV10's value. RPBE, without dispersion, has the same sign as r²SCAN+rVV10.", "zero_point_term_to_add_eV": {"r²SCAN+rVV10": 0.08}}, {"quantity": "reverse barrier", "definition": "The energy of the saddle less that of the path's end.", "eV": {"r²SCAN+rVV10": 3.67, "CCSD(T) on a cluster": 3.81, "HSE06-D3(BJ)": 3.79, "rev-vdW-DF2": 3.35, "RPBE": 3.6, "ωB97M-V": 3.83}, "agreement": "The slab's 4 methods with dispersion span 0.48 eV, or 13% of r²SCAN+rVV10's value.", "zero_point_term_to_add_eV": {"r²SCAN+rVV10": -0.22}}, {"quantity": "largest rise", "definition": "Each method's own largest rise from one state to a later one, between the reactants and the products, among the states that it calculated. In r²SCAN+rVV10 it's from the path's start to the saddle.", "eV": {"r²SCAN+rVV10": 1.45, "CCSD(T) on a cluster": 1.76, "HSE06-D3(BJ)": 1.65, "rev-vdW-DF2": 1.35, "RPBE": 1.67, "ωB97M-V": 1.78}, "agreement": "The slab's 4 methods with dispersion span 0.43 eV, or 30% of r²SCAN+rVV10's value.", "zero_point_term_to_add_eV": {"r²SCAN+rVV10": 0.06}}, {"quantity": "adsorption energy", "definition": "The energy of the path's start less that of the reactants apart. It's negative where the gas binds, before it reacts. Only places near the reacting sites were searched.", "eV": {"r²SCAN+rVV10": -0.05, "CCSD(T) on a cluster": -0.01, "HSE06-D3(BJ)": -0.02, "rev-vdW-DF2": -0.05, "RPBE": 0.04, "ωB97M-V": 0.01}, "agreement": "The slab's 4 methods with dispersion lie on both sides of zero, and span 0.06 eV. RPBE, without dispersion, has the opposite sign to r²SCAN+rVV10.", "zero_point_term_to_add_eV": {"r²SCAN+rVV10": 0.03}}, {"quantity": "reaction energy", "definition": "The energy of the path's end less that of the reactants apart. It's negative where the step releases energy. The product is the minimum in which this path ends, and may not be the lowest.", "eV": {"r²SCAN+rVV10": -2.26, "CCSD(T) on a cluster": -2.06, "HSE06-D3(BJ)": -2.15, "rev-vdW-DF2": -2.05, "RPBE": -1.93, "ωB97M-V": -2.05}, "agreement": "The slab's 4 methods with dispersion agree on the sign, and span 0.21 eV, or 9% of r²SCAN+rVV10's value. RPBE, without dispersion, has the same sign as r²SCAN+rVV10.", "zero_point_term_to_add_eV": {"r²SCAN+rVV10": 0.3}}, {"quantity": "reaction energy to the lowest product found", "definition": "The same equation's energy, to the lowest product of a separate search over sites and conformers, which a learned potential proposed and DFT relaxed. No path to that product was calculated. This case's series take this value. Its route or site: directly. In it C102 is bonded to C85, C117 and C86; C113 is bonded to H163, F145, F161 and C98; H163 is bonded to C113.", "eV": {"r²SCAN+rVV10": -2.94, "CCSD(T) on a cluster": -2.74, "HSE06-D3(BJ)": -2.83, "rev-vdW-DF2": -2.7, "RPBE": -2.56, "ωB97M-V": -2.73}, "agreement": "The slab's 4 methods with dispersion agree on the sign, and span 0.24 eV, or 8% of r²SCAN+rVV10's value. RPBE, without dispersion, has the same sign as r²SCAN+rVV10."}], "rate_constants": {"about": "log₁₀ of rates in s⁻¹ over one saddle at one site, by harmonic transition-state theory. Each takes its method's energies, and r²SCAN+rVV10's quantum vibrations of the atoms that the zero-point terms cover, with those under 50 cm⁻¹ raised to that. The spread is that of the methods with dispersion. It isn't the whole error, since tunnelling, other paths, anharmonic motion and the other atoms' entropy are left out. None is given where a barrier is too low for the theory, or from a molecule that the method binds by under 3kT. They haven't been checked against measurements, and aren't rates of growth or etching.", "tables": [{"of": "From the gas over the saddle. It's for a free site and an ideal gas at 1 Torr, and holds while adsorbed molecules mostly desorb again. None is given where they would mostly fill the site.", "rates": [{"celsius": 25, "log10_per_second": {"r²SCAN+rVV10": -19.8, "CCSD(T) on a cluster": -25.7, "HSE06-D3(BJ)": -23.7, "rev-vdW-DF2": -18.1, "RPBE": -24.3, "ωB97M-V": -26.1}, "spread_in_decades": 8.0}, {"celsius": 250, "log10_per_second": {"r²SCAN+rVV10": -9.2, "CCSD(T) on a cluster": -12.6, "HSE06-D3(BJ)": -11.5, "rev-vdW-DF2": -8.3, "RPBE": -11.8, "ωB97M-V": -12.8}, "spread_in_decades": 4.5}, {"celsius": 600, "log10_per_second": {"r²SCAN+rVV10": -3.6, "CCSD(T) on a cluster": -5.6, "HSE06-D3(BJ)": -5.0, "rev-vdW-DF2": -3.0, "RPBE": -5.2, "ωB97M-V": -5.8}, "spread_in_decades": 2.8}]}, {"of": "Backwards from the path's end over the saddle.", "rates": [{"celsius": 25, "log10_per_second": {"r²SCAN+rVV10": -45.7, "CCSD(T) on a cluster": -48.1, "HSE06-D3(BJ)": -47.7, "rev-vdW-DF2": -40.4, "RPBE": -44.6, "ωB97M-V": -48.5}, "spread_in_decades": 8.1}, {"celsius": 250, "log10_per_second": {"r²SCAN+rVV10": -20.5, "CCSD(T) on a cluster": -21.9, "HSE06-D3(BJ)": -21.6, "rev-vdW-DF2": -17.4, "RPBE": -19.9, "ωB97M-V": -22.1}, "spread_in_decades": 4.7}, {"celsius": 600, "log10_per_second": {"r²SCAN+rVV10": -7.0, "CCSD(T) on a cluster": -7.8, "HSE06-D3(BJ)": -7.7, "rev-vdW-DF2": -5.2, "RPBE": -6.6, "ωB97M-V": -7.9}, "spread_in_decades": 2.7}]}]}, "states": {"about": "All of these are r²SCAN+rVV10's, unless a key names another method. An atom's number is its place in the cell, and a bonded neighbour is any atom within about 1.3 times the sum of the covalent radii, which at a saddle can be a mere contact. Energies count from the surface before the step, with any arriving gas far away. An imaginary wavenumber is from DFT's curvature along a direction that the optimiser's model gave, so its size is a lower limit. Stiff vibrations are the harmonic ones above 1300 cm⁻¹, of the atoms around the reacting bonds alone. Atoms' moments are Hirshfeld's. A slab's gap and edges are those of the whole thin slab at its k-points, surface states and underside included, so they aren't the material's own. Those points omit Γ, so they can overstate even the slab's gap, and serve only to compare states. The dipole is the whole cell's, and is positive where its positive end is on top.", "in_order": [{"state": "the surface before the step", "is": "a minimum", "lengths_Å": {"C113–C98": 1.57}, "bonded_neighbours_Å": {"C98": "C82 1.51, C125 1.56, C113 1.57, C81 1.58", "C113": "F145 1.34, F161 1.37, C98 1.57, C102 1.61"}, "bader_charges_e": {"C98": 0.0, "C113": 1.2}, "gap_eV": {"r²SCAN+rVV10": 4.04, "HSE06-D3(BJ)": 4.46}, "band_edges_from_the_vacuum_eV": {"r²SCAN+rVV10": {"highest_filled": -8.46, "lowest_empty": -4.42}, "HSE06-D3(BJ)": {"highest_filled": -9.24, "lowest_empty": -4.78}}, "dipole_e_Å": -2.32}, {"state": "the arriving gas", "is": "an atom of H", "bonded_neighbours_Å": {"H163": "none"}, "bader_charges_e": {"H163": 0.0}, "moments_muB": {"molecule": 1.0, "H163": 1.0}}, {"state": "the path's start", "is": "a minimum", "energy_eV": -0.05, "lengths_Å": {"C113–H163": 3.76, "C113–C98": 1.57}, "bonded_neighbours_Å": {"C98": "C82 1.51, C125 1.56, C113 1.57, C81 1.58", "C113": "F145 1.33, F161 1.37, C98 1.57, C102 1.61", "H163": "none"}, "bader_charges_e": {"C98": 0.0, "C113": 1.2, "H163": 0.01}, "moments_muB": {"cell": 1.0, "H163": 0.95}, "gap_eV": {"r²SCAN+rVV10": 3.57, "HSE06-D3(BJ)": 3.87}, "dipole_e_Å": -2.33}, {"state": "the saddle", "is": "a saddle", "energy_eV": 1.4, "lengths_Å": {"C113–H163": 1.56, "C113–C98": 1.62}, "angles_deg": {"C98–C113–H163": 76}, "imaginary_wavenumber_per_cm": 823, "bonded_neighbours_Å": {"C98": "C82 1.51, C125 1.55, C81 1.57, C113 1.62", "C113": "F161 1.38, F145 1.41, C98 1.62, C102 1.71", "H163": "none"}, "bader_charges_e": {"C98": 0.01, "C113": 1.05, "H163": 0.16}, "moments_muB": {"cell": 1.0, "H163": 0.36}, "gap_eV": {"r²SCAN+rVV10": 2.2, "HSE06-D3(BJ)": 2.96}, "dipole_e_Å": -2.29}, {"state": "the path's end", "is": "a minimum", "energy_eV": -2.26, "lengths_Å": {"C113–H163": 1.07, "C113–C98": 2.87}, "stiff_vibrations_per_cm": [1332, 1494, 3250], "bonded_neighbours_Å": {"C98": "C81 1.48, C125 1.48, C82 1.50", "C113": "H163 1.07, F145 1.31, F161 1.36, C102 1.76", "H163": "C113 1.07"}, "bader_charges_e": {"C98": -0.04, "C113": 1.32, "H163": 0.12}, "moments_muB": {"cell": 1.0, "C98": 0.57}, "gap_eV": {"r²SCAN+rVV10": 2.46, "HSE06-D3(BJ)": 3.24}, "dipole_e_Å": -2.29}]}, "structures": {"about": "Positions in Å of the reacting groups and the atoms that hold them, with the vacuum along +z. The minima and saddles are r²SCAN+rVV10's. The slab is periodic in its plane, so two bonded atoms may be printed a cell apart.", "the path's start": "C81 6.33 7.65 11.38; C82 6.26 10.13 11.45; C98 6.26 8.91 12.33; C102 8.78 8.65 12.37; C113 7.49 8.86 13.30; C125 4.97 8.48 13.10; F145 8.11 9.81 14.01; F161 6.86 8.27 14.37; H163 6.23 10.06 16.64", "the saddle": "C81 6.33 7.65 11.38; C82 6.25 10.12 11.45; C98 6.24 8.89 12.33; C102 8.78 8.69 12.39; C113 7.44 8.94 13.41; C125 4.95 8.46 13.09; F145 8.29 9.72 14.21; F161 6.82 8.28 14.45; H163 6.46 10.07 13.87", "the path's end": "C81 6.31 7.58 11.32; C82 6.27 10.07 11.46; C98 6.16 8.77 12.19; C102 8.90 8.83 12.54; C113 8.23 9.13 14.14; C125 5.04 8.36 13.07; F145 8.96 10.15 14.51; F161 8.48 8.26 15.16; H163 7.18 9.39 14.13"}, "run_times": ["r²SCAN+rVV10 relaxation, with the learned potential PET-MAD choosing the steps, 9 runs (160 to 163 atoms): 43 to 345 s each on 16 vCPUs (AMD EPYC, AMD EPYC 9R45, Intel Xeon).", "r²SCAN+rVV10 single point, with a search for lower electronic states, 12 runs (160 to 163 atoms): 139 to 491 s each on 16 vCPUs (AMD EPYC, AMD EPYC 9755, Intel Xeon, Intel Xeon 6975P-C).", "search for the lowest product with the learned potential PET-MAD and D3(BJ), 2 runs (162 to 163 atoms): 497 to 918 s each on 16 vCPUs (AMD EPYC).", "r²SCAN+rVV10 relaxation of a molecule in the DFT code, with the learned potential PET-MAD choosing the steps, 2 runs (1 to 2 atoms): 16 to 28 s each on 8 vCPUs (AMD EPYC).", "r²SCAN+rVV10 single point of a molecule in the DFT code, with a search for lower electronic states, 2 runs (1 to 2 atoms): 18 to 33 s each on 8 vCPUs (AMD EPYC).", "relaxations with the learned potential PET-MAD and D3(BJ) (162 atoms): 347 s on 8 vCPUs (AMD EPYC).", "search for the step's paths with the learned potential PET-MAD and D3(BJ) (163 atoms): 6,596 s on 16 vCPUs (Intel Xeon).", "starts for a second search with the learned potential PET-MAD and D3(BJ) (163 atoms): 339 s on 8 vCPUs (AMD EPYC).", "searches for saddles and their ends with a learned potential, and not DFT (163 atoms): 59 s on one shared H100.", "r²SCAN+rVV10 search for saddles and their ends in the DFT code, with the learned potential PET-MAD choosing the steps (163 atoms): 2,722 s on 16 vCPUs (AMD EPYC).", "first guesses at the step's saddles with the learned potential PET-MAD and D3(BJ) (163 atoms): 207 s on 16 vCPUs (AMD EPYC).", "relaxations with a learned potential, and not DFT (163 atoms): 35 s on one shared H100.", "checks of the proposed structures with the learned potential PET-MAD and D3(BJ) (163 atoms): 21 s on 8 vCPUs (Intel Xeon).", "rev-vdW-DF2 single point, with a search for lower electronic states, 2 runs (162 to 163 atoms): 216 to 220 s each on 16 vCPUs (Intel Xeon).", "RPBE single point, with a search for lower electronic states, 2 runs (162 to 163 atoms): 85 to 167 s each on 16 vCPUs (Intel Xeon).", "HSE06-D3(BJ) single point, with a search for lower electronic states, 2 runs (162 to 163 atoms): 31 to 33 s each on one H100.", "ωB97M-V single point, with a search for lower electronic states, 2 runs (162 to 163 atoms): 59 s each on one H100.", "rev-vdW-DF2 single point of a molecule in the DFT code, with a search for lower electronic states (1 atoms): 14 s on 8 vCPUs (AMD EPYC).", "RPBE single point of a molecule in the DFT code, with a search for lower electronic states (1 atoms): 9 s on 8 vCPUs (AMD EPYC).", "HSE06-D3(BJ) single point of a molecule in the DFT code, with a search for lower electronic states (1 atoms): 10 s on 8 vCPUs (AMD EPYC).", "ωB97M-V single point of a molecule in the DFT code, with a search for lower electronic states (1 atoms): 30 s on 8 vCPUs (AMD EPYC).", "rev-vdW-DF2 single points on 3 structures in the DFT code, with a search for lower electronic states (163 atoms): 442 s on 16 vCPUs (AMD EPYC).", "RPBE single points on 3 structures in the DFT code, with a search for lower electronic states (163 atoms): 252 s on 16 vCPUs (AMD EPYC).", "HSE06-D3(BJ) single points on 3 structures in the DFT code, with a search for lower electronic states (163 atoms): 82 s on one H100.", "ωB97M-V single points on 3 structures in the DFT code, with a search for lower electronic states (163 atoms): 183 s on one H100.", "r²SCAN+rVV10 force constants by finite differences in the DFT code, 4 runs (162 to 163 atoms): 596 to 1,276 s each on 16 vCPUs (AMD EPYC).", "r²SCAN+rVV10 force constants by finite differences in the DFT code (1 atoms): 32 s on 8 vCPUs (AMD EPYC).", "search for open lines to the bond with the learned potential PET-MAD and D3(BJ) (163 atoms): 649 s on 16 vCPUs (Intel Xeon).", "search for an intact product with the learned potential PET-MAD and D3(BJ) (163 atoms): 866 s on 16 vCPUs (AMD EPYC).", "single points of a molecule or a capped cluster in HSE06-D3(BJ), ωB97M-V, r²SCAN+rVV10, in a triple-zeta basis, in the DFT code, 7 runs (1 to 21 atoms): 4 to 44 s each on 8 vCPUs (AMD EPYC, Intel Xeon).", "CCSD(T) of a molecule or a capped cluster in a triple-zeta basis, with MP2 in a quadruple-zeta one, in the DFT code, 6 runs (20 to 21 atoms): 161 to 755 s each on 16 vCPUs (AMD EPYC, Intel Xeon).", "CCSD(T) of a molecule or a capped cluster in a triple-zeta basis, with MP2 in a quadruple-zeta one, in the DFT code (1 atoms): 3 s on 8 vCPUs (AMD EPYC)."]}